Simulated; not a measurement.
{"formula": "K2CuPdF6", "space_group": "I4/mmm", "property": "magnetic ground state among collinear orders", "method": {"name": "r²SCAN", "program": "dft", "known_error": "On insulators without a U in our tests, it told rightly whether a magnet has a net moment or is an antiferromagnet in 124 of 135, missed measured ordered moments by 0.4 μB on average, and gave an order to 9 of 22 that really have none. Its competing phases and elements may have used any of our builds. Put on one zero, their energies agreed within 0.13 meV per atom in nine of ten, but about one magnetic run in fifty ended in another state."}, "notes": ["The moments are spins alone, and a site's is that within a sphere whose radius is about 0.4 of its atom's shortest bond.", "A label such as F1 counts that element's sites, in the structure's order."], "caution": "Some of these results are doubtful; see the notes after them.", "structure": {"cell": {"a": 5.753, "c": 8.621}, "sites": [["K", "4d", 0, 0.5, 0.25], ["Cu", "2a", 0, 0, 0], ["Pd", "2b", 0, 0, 0.5], ["F", "4e", 0, 0, 0.2532], ["F", "8h", 0.2356, 0.2356, 0]], "relaxed_in": "r²SCAN", "starting_structure": "a calculated one, made by putting other elements into a structure from the Materials Project or the Crystallography Open Database and relaxing it with the learned potential PET-OMat"}, "values": {"magnetic_order": "antiferromagnetic", "kind_of_order_is_decided_in_this_method": true, "net_moment_μB_per_formula_unit": 0.0, "site_moments_μB": {"Cu": [0.68, -0.68], "Pd": [1.25, -1.25], "F1": [0.06, -0.06]}, "list_of_orders_from_another_structure_or_filling": [{"order": "the ground state's order (spins opposed in all of the Cu–Pd pairs at 4.04 Å and half at 4.20 Å)", "energy_meV_per_magnetic_atom": -6.6}, {"order": "Cu opposed to Pd (spins opposed in all of the Cu–Pd pairs at 4.04 Å and all at 4.20 Å)", "energy_meV_per_magnetic_atom": 0}, {"order": "spins opposed in all of the Cu–Pd pairs at 4.04 Å and none at 4.20 Å", "energy_meV_per_magnetic_atom": 42}, {"order": "spins opposed in half of the Cu–Pd pairs at 4.04 Å and half at 4.20 Å", "energy_meV_per_magnetic_atom": 58}]}, "ground_state": {"method": "r²SCAN", "program": "dft", "energy_above_hull_meV_per_atom": 7}, "notes_on_the_results": {"notes": ["By their coarse meshes of k-points, the list's energies can be several meV off.", "The runs in the list of orders had another structure, spin state or filling of the orbitals than the ground state, so their energies don't measure the coupling of its spins.", "Spins are opposed in all of the Cu–Pd pairs at 4.07 Å and in none at 4.31 Å. The spins form alternating (100) layers, 2.9 Å apart. The pairs that F bridges at over 140° are Cu–F–Pd at 4.07 Å (180°), all opposed; and Cu–F–Pd at 4.31 Å (180°), all parallel.", "This is the lowest state found from eight collinear starts. The list's distances and energies, per Cu or Pd atom, are from rougher runs with fewer k-points, on the structure to which parallel spins first relaxed. With the two compared states relaxed and with the full k-points, this state lies 19.7 meV per Cu or Pd atom below the state that parallel spins led to. Some spins of a parallel start turned over by themselves, so there is no relaxed parallel state to compare with. The list leaves out further states, from +83 up. In the list, the states at 0 and +42 are metals.", "This order ends lower than in the list, after a relaxation that strains the crystal by up to 3.1% and shifts atoms by up to 0.08 Å.", "The state that parallel spins led to gains 26 meV per Cu or Pd atom by a distortion that changes the crystal's symmetry, to which an opposed order led, and the comparison allows for that.", "The starting and relaxed structures are both distorted forms of one more symmetric crystal, but about different axes of it. The given structure, and any values by direction, are those of one domain of that distortion. A mixture of domains, or warmth, could average the distortion out.", "Without a U, the gap in r²SCAN of a compound with moments on an open d shell can be several times too narrow."]}}